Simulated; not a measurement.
{"step": "CH3OH* → CH2OH* + H*", "covered_by": "Br*, 7 in the cell, or 6.2 a nm²", "face": "Mo(110)", "about": "Part of a network of reactions for the thermal atomic layer deposition of Mo on itself. The slab was cut from the crystal at rev-vdW-DF2's lattice (a = 3.149 Å), and is 6.7 Å thick, with its lowest 50% of atoms held. In rev-vdW-DF2's tests of this slab with Cl, CO and an adatom, a finer k-mesh than the energies' moved an energy of adsorption by up to 0.03 eV (1.5%), a wider cell (where the site was the same) by 0.02 eV (0.8%), and more held layers by 0.02 eV (0.9%), where the percentages are of those energies' mean size. ", "method": "Plane-wave PAW DFT in our DFT code. rev-vdW-DF2 made the structures and vibrations, from starts that learned potentials proposed, and r²SCAN+rVV10, optB88-vdW and RPBE are single points on those structures. optB88-vdW is close kin to rev-vdW-DF2, so their agreement shows little. RPBE has no dispersion, so it binds large fragments too weakly, to the slab and to each other. A star marks what is adsorbed. Energies are electronic, with no zero-point energy unless they say so. PET-MAD ran with D3 dispersion. The slab is Mo64, with its lowest 32 atoms held, in a cell of 1.12 nm² by 25 Å, with a dipole correction. Its k-mesh is 2×2 shifted for structures and 3×3 for energies, which are extrapolated from a Gaussian smearing of 0.2 eV. Each energy had a search for lower electronic states. rev-vdW-DF2's also tested for a magnet, and the other methods have spin only where it found one. In a bond or a structure the slab's atoms are marked (s) and the layer's (l), and z is from the slab's highest atom under the layer alone. Atoms count as bonded within 1.22 times the sum of their covalent radii plus 0.1 Å, and hollows of different stacking aren't told apart. Wavenumbers are with the slab held still, so by the reduced mass the stretch of a bond to one of its atoms is too low, by up to about half where that atom is much the lighter. The layer is held still too, so the stretch of a heavy atom's bond to one of its light atoms can be several times too low. The layer's copies are spectators, and whatever the equation names is added to them. Every structure has that same count, which stay whole on the slab but are arranged anew, and its energy is taken against the layer alone, as its own search arranged it, which needn't be the lowest way. What is added can squeeze the spectators into the rest of a small cell, which can cost more than on a wide face at this coverage. Only a metal atom that is added, bare or in a complex, may bond to spectators, and not if one of its ligands is their like. Any other bond to one counts as another species, and so as another step. Whether such a layer would form, or last at a process's temperature, isn't tested here. Each reactant and product is at its lowest found, in a cell of its own with the whole layer.", "the_layer_alone_in_rev-vdW-DF2": {"copies_by_their_bonds": {"Br to 3 Mo": 6, "Br to 4 Mo": 1}}, "search": "The learned potential PET-MAD began 18 scans and 40 guesses with the bonds half made, tried tops in 112 further arrangements of the spectators, and refined the lowest. DFT tried 3 of its lowest paths, and a lower one may exist. Moves between sites, of the spectators too, are taken to be faster than the step.", "known_errors": ["Against 15 barriers of small molecules on Ru, Rh, Ir and NiAl, derived from measurements (three are those of functionals that match molecular beams, one of them RPBE), the mean absolute error was 0.41 eV (46% of the mean size) in rev-vdW-DF2, 0.50 (55%) in r²SCAN+rVV10, 0.35 (39%) in optB88-vdW and 0.16 (18%) in RPBE. On average rev-vdW-DF2 put the 7 from the gas 0.56 eV (77%) too low, the 5 splittings on the surface 0.29 eV (31%) too low and the 3 recombinations 0.28 eV (22%) too high. In rev-vdW-DF2, 29 differences between them of over 0.2 eV (0.87 on average) were 58% off, and 86% had the right sign. So rev-vdW-DF2 missed our pass mark (0.2 eV and 25%, with differences under 50% off and 85% right in sign). RPBE met it. Trends between faces are barely tested. No measured case had a halogen, a precursor or a large ligand, or was on Mo or a silicide.", "That check is of clean faces. Among spectators only two values were checked, water's binding among O on Ru and CO's barrier to burning among O on Rh (with 0.44 of a layer, against the measured 0.5), and the mean absolute error was 0.18 eV (20% of the mean size) in rev-vdW-DF2, 0.33 (37%) in r²SCAN+rVV10, 0.18 (21%) in optB88-vdW and 0.27 (30%) in RPBE. These are too few for a pass.", "A lower arrangement may exist. A fragment that is no step's reactant has seldom had such a start.", "Of 161 random states and tops on covered faces, a search twice as long from another seed found one lower by over 0.1 eV for 29 (18%), by 1.12 eV at most, and only a higher one for 25. It found one for 1 of the 2 that had none.", "In 14 random cases with no spin in the narrower cells, VASP's r²SCAN+rVV10 gave the saddles' heights over their two ends within 0.008 eV of this program's on average (1.0% of their mean size), and 0.04 eV at worst."], "outcome": "The top is a saddle that was converged on DFT's forces, with a negative curvature along its mode. DFT relaxations from its two sides gave the structures before and after it. Those could stop at 0.05 eV/Å, so either may be a shelf and no true minimum.", "top_above_the_reactants_eV": {"covered": {"rev-vdW-DF2": 1.02, "r²SCAN+rVV10": 1.04, "optB88-vdW": 1.12, "RPBE": 1.25, "range": "0.23 eV, 21% of their mean size (0.10 eV without RPBE)"}, "clean": {"rev-vdW-DF2": 0.69, "r²SCAN+rVV10": 0.72, "optB88-vdW": 0.78, "RPBE": 0.91}}, "top_above_the_free_molecule_eV": {"covered": {"rev-vdW-DF2": 0.2, "r²SCAN+rVV10": 0.11, "optB88-vdW": 0.23, "RPBE": 1.21, "range": "1.10 eV, 251% of their mean size (0.12 eV without RPBE)", "signs": "agree"}, "clean": {"rev-vdW-DF2": -0.15, "r²SCAN+rVV10": -0.25, "optB88-vdW": -0.09, "RPBE": 0.63}}, "top_above_the_products_eV": {"covered": {"rev-vdW-DF2": 1.02, "r²SCAN+rVV10": 1.11, "optB88-vdW": 1.01, "RPBE": 0.96, "range": "0.15 eV, 15% of their mean size (0.10 eV without RPBE)"}, "clean": {"rev-vdW-DF2": 1.25, "r²SCAN+rVV10": 1.38, "optB88-vdW": 1.25, "RPBE": 1.17}}, "reaction_energy_eV": {"covered": {"rev-vdW-DF2": 0.0, "r²SCAN+rVV10": -0.07, "optB88-vdW": 0.11, "RPBE": 0.28, "range": "0.35 eV, 304% of their mean size (0.18 eV without RPBE)", "signs": "differ"}, "clean": {"rev-vdW-DF2": -0.56, "r²SCAN+rVV10": -0.66, "optB88-vdW": -0.47, "RPBE": -0.26}}, "rise_of_the_top_from_the_clean_face_eV": {"rev-vdW-DF2": 0.35, "r²SCAN+rVV10": 0.36, "optB88-vdW": 0.32, "RPBE": 0.58, "range": "0.26 eV, 65% of their mean size (0.04 eV without RPBE)", "signs": "agree"}, "rates": {"about": "By transition-state theory, at kT/h over the highest in free energy of the top and the two sides, with no tunnelling, diffusion or count of equivalent paths. Where two fragments meet, a constant is per site, and is to be multiplied by both coverages. The adsorbate's atoms vibrate harmonically on a rigid slab, with imaginary modes and those under 50 cm⁻¹ raised to that, which understates the entropy of what is loosely bound. They leave out the layer's own vibrations and the entropy of its arrangements.", "°C": [200, 300, 400], "forward": {"rev-vdW-DF2_zero_point_change_to_the_top_eV": -0.16, "rev-vdW-DF2_prefactor_over_the_top_at_300_°C_per_s": "1.1e+12", "log10_rate_constant_per_s": {"rev-vdW-DF2": [2.9, 4.5, 5.7], "r²SCAN+rVV10": [2.7, 4.3, 5.5], "optB88-vdW": [1.8, 3.6, 4.9], "RPBE": [0.5, 2.5, 4.0], "range": [2.4, 2.0, 1.7], "range_without_RPBE": [1.1, 0.9, 0.8]}}, "backward": {"rev-vdW-DF2_zero_point_change_to_the_top_eV": 0.0, "rev-vdW-DF2_prefactor_over_the_top_at_300_°C_per_s": "1.1e+13", "log10_rate_constant_per_s": {"rev-vdW-DF2": [2.1, 4.0, 5.4], "r²SCAN+rVV10": [1.1, 3.2, 4.7], "optB88-vdW": [2.2, 4.1, 5.5], "RPBE": [2.7, 4.5, 5.8], "range": [1.6, 1.3, 1.1], "range_without_RPBE": [1.1, 0.9, 0.8]}}, "from_the_gas": {"about": "Of an ideal gas that is trapped at every collision, and then either leaves or takes this step, on 15 sites a nm². It assumes a free way to where the path begins, which may be a ready hole in the layer, so the real chance may be orders of magnitude lower.", "collisions_per_site_and_s_at_10_Pa": [14000.0, 13000.0, 12000.0], "log10_chance_per_collision_if_the_way_in_is_free": {"rev-vdW-DF2": [-5.8, -5.5, -5.2], "r²SCAN+rVV10": [-4.8, -4.6, -4.5], "optB88-vdW": [-6.0, -5.7, -5.4], "RPBE": [-16.5, -14.3, -12.7], "range": [11.7, 9.7, 8.2], "range_without_RPBE": [1.2, 1.1, 0.9]}}}, "in_rev-vdW-DF2": {"apart": {"CH3OH*": "O to 1 Mo", "CH2OH*": "C to 2 Mo; H to 1 Mo; O to 1 Mo", "H*": "H to 3 Mo"}, "along_the_path": {"before": {"eV_against_the_top_on_the_structures_mesh": -1.01, "parting_C1–H4_Å": 1.1, "bonded": "O to 1 Mo"}, "top": {"eV_against_the_top_on_the_structures_mesh": 0.0, "parting_C1–H4_Å": 1.48, "bonded": "C to 1 Mo; H to 1 Mo; O to 1 Mo"}, "after": {"eV_against_the_top_on_the_structures_mesh": -0.86, "parting_C1–H4_Å": 2.39, "bonded": "C to 1 Mo; H to 3 Mo; O to 1 Mo"}}, "at_the_top": {"bonds_to_the_slab_Å": {"C1–Mo(s)": [2.46], "H4–Mo(s)": [1.84], "O5–Mo(s)": [2.25]}, "own_bonds_Å": {"C1–H2": 1.09, "C1–H3": 1.1, "C1–O5": 1.44, "O5–H6": 0.98}, "bader_charge_e": -0.32, "bader_charges_e": {"C1": 0.22, "H2": 0.07, "H3": 0.04, "H4": -0.13, "O5": -1.09, "H6": 0.57}, "work_function_eV": {"the_layer_alone": 4.38, "with_it": 4.17}, "wavenumbers_cm-1": "1111i 131 185 216 284 374 475 686 691 926 1061 1158 1275 1378 1644 2947 3034 3498", "to_the_nearest_spectators_Å": ["H6–Br(l) 2.75", "H2–Br(l) 2.85", "C1–Br(l) 3.17"], "structure_Å": "C1 0.00 0.00 2.25; H2 0.87 0.61 2.50; H3 -0.72 0.05 3.08; H4 -1.12 0.18 1.30; O5 0.48 -1.35 2.07; H6 -0.20 -2.01 2.33; Mo(s) -0.11 1.06 0.03; Mo(s) 0.78 -1.49 -0.16; Br(l) 0.01 -4.74 2.08; Br(l) 3.67 0.38 2.04; Br(l) 0.00 3.16 2.05"}}, "doubts": ["The barrier to getting through the layer from the gas has no estimate here, and may be what limits this step."], "run_times": ["a search for a fragment's layers with the learned potential PET-MAD (78 atoms): 1,186 s on 16 vCPUs (AMD EPYC).", "anneals by molecular dynamics, and relaxations with a learned potential, and not DFT (71 atoms): 87 s on one shared H100.", "relaxations with a learned potential, and not DFT (71 atoms): 1 s on one shared H100.", "rev-vdW-DF2 relaxation of a slab in our DFT code, 5 runs (71 atoms): 37 to 54 s each on 16 vCPUs (AMD EPYC, Intel Xeon).", "rev-vdW-DF2 single point on a slab in our DFT code, with a search for lower electronic states, 4 runs (71 to 77 atoms): 45 to 414 s each on 16 vCPUs (AMD EPYC).", "a search for a fragment's poses with the learned potential PET-MAD (70 atoms): 112 s on 16 vCPUs (AMD EPYC).", "a search for a step's saddles with the learned potential PET-MAD, 2 runs (70 to 77 atoms): 476 to 1,283 s each on 16 vCPUs (AMD EPYC).", "a search for a fragment's poses among spectators with the learned potential PET-MAD (77 atoms): 632 s on 16 vCPUs (Intel Xeon).", "rev-vdW-DF2 search for a saddle and its ends in our DFT code, with the learned potential PET-MAD choosing the steps (77 atoms): 956 s on 16 vCPUs (Intel Xeon).", "r²SCAN+rVV10 single point on a slab in our DFT code, with a search for lower electronic states, 2 runs (71 to 77 atoms): 154 to 331 s each on 16 vCPUs (AMD EPYC, Intel Xeon).", "optB88-vdW single point on a slab in our DFT code, with a search for lower electronic states, 2 runs (71 to 77 atoms): 116 to 122 s each on 16 vCPUs (Intel Xeon).", "RPBE single point on a slab in our DFT code, with a search for lower electronic states, 2 runs (71 to 77 atoms): 45 to 63 s each on 16 vCPUs (AMD EPYC).", "rev-vdW-DF2 force constants of an adsorbate by finite differences in our DFT code (77 atoms): 657 s on 16 vCPUs (AMD EPYC)."]}